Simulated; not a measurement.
{"formula": "CaSnGe2O6", "space_group": "C2/c", "property": "spin–orbit splittings at the band edges", "method": {"name": "r²SCAN with spin–orbit coupling", "program": "dft", "known_error": "In our tests on 11 semiconductors with no atom heavier than tellurium, r²SCAN's split-off energies were typically 5% under the measured ones (in Carrier and Wei, arXiv:cond-mat/0403409), while its gaps are usually too narrow, and its spin splittings have had only one test against measurement (Sakano et al., arXiv:1205.3005)."}, "notes": ["The bands, and so the gap, were made self-consistent with spin–orbit coupling, with no atom moved.", "The crystal has an inversion, which with time reversal keeps every level twofold, so no band's spins are split.", "Coordinates of k are in the reciprocal axes of the conventional cell.", "The remaining notes are on the crystal's structure and ground state.", "The gap in r²SCAN is typically 20 to 30% too narrow, by our tests."], "structure": {"cell": {"a": 10.773, "b": 9.834, "c": 5.552, "beta": 103.75}, "sites": [["Ca", "4e", 0, 0.167, 0.25], ["Sn", "4e", 0, 0.6148, 0.25], ["Ge", "8f", 0.2143, 0.1056, 0.77], ["O", "8f", 0.1051, 0.2292, 0.6371], ["O", "8f", 0.134, 0.3319, 0.1375], ["O", "8f", 0.1627, -0.0155, 0.5122]], "relaxed_in": "r²SCAN", "starting_structure": "a calculated one from the Alexandria database"}, "values": {"r²SCAN_gap_without_the_coupling_eV": 1.97, "r²SCAN_gap_with_the_coupling_eV": 1.96, "valence_top_at": "Γ", "conduction_bottom_at": "near k = (0.58, 0, 0.01)", "valence_spin_splitting_meV": 0, "valence_spin_splitting_coefficient_α_eV_Å": 0, "conduction_spin_splitting_meV": 0, "conduction_spin_splitting_coefficient_α_eV_Å": 0}, "ground_state": {"method": "r²SCAN", "program": "dft", "energy_above_hull_meV_per_atom": 105, "magnetic_order": "none"}, "notes_on_the_results": {"notes": ["Without the coupling, neither edge is a threefold level that lies clear of the other bands, so no split-off energy is given."]}, "run_times": {"this_property": ["r²SCAN+SOC single point with band energies (20 atoms, 36 k-points, with a search for the band edges over many further k-points): 26 s on 16 vCPUs (AMD EPYC)."]}}